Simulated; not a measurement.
{"formula": "La3TlC", "space_group": "Pm-3m", "property": "surface energy and work function", "of": {"face": "(1 1 0)", "termination": "half a plane of La, with LaTlC at 1.85 Å beneath it as cut"}, "method": {"name": "r²SCAN on a slab", "program": "dft", "known_error": "In our r²SCAN tests, work functions were 0.2 eV too low on average and up to 0.7 (37 faces of 16 crystals), and five elements' mean surface energies within 21% of measurement; compounds' are untested."}, "notes": ["The surface stress is rough: in our test on one face of a metal, it went from 0.8 to 1.9 N/m with the mesh and the thickness.", "The cut leaves half of one plane on each side, and a face that ends in a whole plane can have very different values.", "The cut breaks 20.6 La–La (3.71 Å), 15.4 La–Tl (3.71 Å) and 5.1 La–C (2.62 Å) bonds per nm², for the two new faces together.", "The slab is bare and stoichiometric. A learned potential (PET-OMat) chose its cut and starting positions, from which r²SCAN relaxed it, with its middle held. A reconstruction may have been missed, and no other thickness was tried.", "The values leave out spin–orbit coupling."], "structure": {"cell": {"a": 5.244}, "sites": [["La", "3c", 0, 0.5, 0.5], ["Tl", "1a", 0, 0, 0], ["C", "1b", 0.5, 0.5, 0.5]], "relaxed_in": "r²SCAN", "starting_structure": "a calculated one from the Materials Project", "slab": {"atoms": 20, "thickness_A": 14.8, "surface_cell": {"a": 5.24, "b": 7.42, "gamma": 90.0}}}, "values": {"surface_energy_J_per_m2": 0.79, "work_function_eV": 2.11, "tensile_surface_stress_averaged_over_directions_N_per_m": 1.1, "outer_atoms_move_out_from_slab_middle_A": {"La": -0.51}}, "ground_state": {"method": "r²SCAN", "program": "dft", "energy_above_hull_meV_per_atom": 0, "magnetic_order": "none"}, "run_times": {"this_property": ["The learned potential PET-OMat, first guess at the structure, which DFT may not use (5 atoms): 7 s on 4 vCPUs (AMD EPYC).", "The learned potential PET-OMat, screening and relaxations of candidate slabs, 3 runs (at most 112 atoms): from 41 s (1 face) to 3.2 min (7 faces) on 16 vCPUs (AMD EPYC), summing to 4.5 min.", "r²SCAN relaxation in a fixed cell, 4 runs (cell with vacuum): from 20 s (15 atoms, 49 k-points, 5 steps) to 69 s (50 atoms, 15 k-points, 6 steps) on 16 vCPUs (AMD EPYC), summing to 2.7 min.", "r²SCAN single point, 5 runs: from 18 s (15 atoms, 121 k-points, cell with vacuum) to 88 s (50 atoms, 40 k-points, cell with vacuum) on 16 vCPUs (AMD EPYC), summing to 4.2 min.", "r²SCAN single point, 3 runs (5 atoms): from 18 s (1,573 k-points) to 50 s (1,584 k-points) on 4 vCPUs (AMD EPYC), summing to 1.9 min.", "Together these used 3.2 vCPU-hours.", "These runs were for 4 cuts of its faces together."]}}